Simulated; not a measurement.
{"formula": "SrWO4", "space_group": "P2_1/c", "property": "relaxed structure and formation energy", "method": {"name": "r²SCAN", "program": "dft", "known_error": "On oxides and halides in our tests, it missed measured formation enthalpies by 0.07 eV per atom and volumes by 1% on average. Its competing phases and elements may have used any of our builds. Put on one zero, their energies agreed within 0.13 meV per atom in nine of ten, but about one magnetic run in fifty ended in another state."}, "notes": ["A learned potential took the relaxation's first steps, and DFT finished it. No distortion of lower symmetry was looked for, except any that an order of spins or orbitals brings, so the crystal may be unstable against one.", "The values with spin–orbit coupling rest on a further run, with no atom moved. All the others leave it out.", "The hull is built from a list of measured and predicted phases of these elements, in the same method. Most of those were relaxed by a learned potential and then loosely by DFT, which in a few left the potential's cell as it was.", "In our tests the cohesive energies of 22 transition metals missed by 0.4 eV per atom on average, and a compound carries its elements' errors in proportion.", "A label such as O1 counts that element's sites, in the structure's order.", "The formation energy is relative to fcc Sr (ferromagnetic in r²SCAN, unlike the real metal; the moments lower that metal by about 8 meV per Sr atom), bcc W and O₂ molecules.", "In a wide-gap oxide of Ti, V, Nb, Ta, Mo or W, the gap in r²SCAN is typically 0 to 15% below the measured edge of absorption, by our tests."], "structure": {"cell": {"a": 7.137, "b": 7.536, "c": 8.735, "beta": 126.71}, "sites": [["Sr", "4e", 0.1723, 0.1514, 0.2725], ["W", "4e", 0.3159, 0.6653, 0.1966], ["O", "4e", 0.1262, 0.6482, 0.6107], ["O", "4e", 0.1839, 0.0032, 0.7477], ["O", "4e", 0.3368, 0.6044, 0.0112], ["O", "4e", 0.3909, 0.2189, 0.1117]], "relaxed_in": "r²SCAN", "before_relaxation": {"source": "a guess, made by putting other elements into another crystal's structure, and relaxing or resizing it with learned potentials", "space_group": "P2_1/c", "cell": {"a": 7.167, "b": 7.516, "c": 8.787, "beta": 127.28}, "sites": [["Sr", "4e", 0.174, 0.1478, 0.2714], ["W", "4e", 0.3145, 0.6612, 0.1969], ["O", "4e", 0.1253, 0.6506, 0.61], ["O", "4e", 0.1794, 0.0092, 0.7421], ["O", "4e", 0.3415, 0.6027, 0.0158], ["O", "4e", 0.3931, 0.2128, 0.1065]]}}, "values": {"formation_energy_eV_per_atom": -2.825, "energy_above_hull_meV_per_atom": 65, "cohesive_energy_eV_per_atom": 6.35, "band_gap_eV": 5.29, "gap_is_direct": false, "least_direct_gap_eV": 5.35, "density_g_per_cm3": 5.92, "volume_Å3_per_atom": 15.69, "magnetic_order": "none", "formation_energy_with_spin_orbit_eV_per_atom": -2.817, "band_gap_with_spin_orbit_eV": 5.27, "least_direct_gap_with_spin_orbit_eV": 5.32, "dimensions_of_bonding": 3, "is_polar": false, "nearest_neighbours_Å": {"W–O": 1.77, "Sr–O": 2.55}, "neighbours": {"Sr": "9 O (8 at 2.55 to 2.84 and 1 at 3.23 Å) [1 more O at 3.46 Å]", "W": "4 O (1 at 1.77, 2 at 1.78 and 1 at 1.79 Å) [WO₄ tetrahedron, angles 103 to 115°]", "O1": "1 W at 1.78 Å and 3 Sr (1 at 2.58, 1 at 2.69 and 1 at 3.23 Å)", "O2": "1 W at 1.79 Å and 2 Sr at 2.62 and 2.71 Å", "O3": "1 W at 1.77 Å and 2 Sr at 2.55 and 2.84 Å", "O4": "1 W at 1.78 Å and 2 Sr at 2.58 and 2.70 Å"}, "shortest_distances_of_other_pairs_Å": {"Sr–W": 3.5}, "lowest_mixture_of_other_formulas": [{"formula": "Sr7W4O19", "space_group": "C2/m", "share_of_atoms": 0.714, "formation_energy_eV_per_atom": -2.95, "structure_is_from": "the Materials Project"}, {"formula": "WO3", "space_group": "Pbcn", "share_of_atoms": 0.286, "formation_energy_eV_per_atom": -2.313, "structure_is_from": "the Materials Project"}], "energy_above_that_mixture_meV_per_atom": -56}, "measured": ["Measured on SrWO4 (scheelite, I41/a): density 6.35 g/cm³ (calculated from X-ray cell).", "Measured on SrWO4 (I41/a): formation enthalpy -1639 kJ/mol (298 K, Barin's thermochemical tables).", "Measured on SrWO4 (I41/a): formation enthalpy -1635 kJ/mol (298 K).", "Measured on SrWO4 (tetragonal, I41/a): formation enthalpy -1639.7 kJ/mol (298 K)."], "notes_on_the_results": {"notes": ["Through its 9 O, Sr shares edges with 6 Sr and 2 W, and corners with 5 W. Through its 4 O, W shares edges with 2 Sr, and corners with 5 Sr.", "The crystal lies 65 meV per atom above another structure of this formula, one from the Materials Project in space group I4_1/a. That structure has a formation energy of −2.890 eV per atom and 14.6 Å³ per atom, and is listed with 12 atoms in its primitive cell. On its own mesh of k-points, that structure's gap is 5.0 eV in r²SCAN. The Materials Project or the COD lists a sample in that space group.", "The relaxed crystal is itself among the listed phases, one built by analogy with a form of SrCrO₄.", "No moments survive from a start with parallel spins.", "The band gap is indirect, from the zone-boundary point k = (0.5, 0, 0) to Γ. The least direct gap lies at Γ. Here k is in the reciprocal axes of the conventional cell."]}, "run_times": {"relaxation_and_ground_state": ["The learned potential PET-MAD, first guess at the structure, which DFT may not use (24 atoms): 16 s on 4 vCPUs (AMD EPYC).", "r²SCAN single point, 2 runs (24 atoms): 8 s (30 k-points, spin-polarised) and 12 s (120 k-points) on 16 vCPUs (AMD EPYC).", "r²SCAN single point (24 atoms, 3×3×3 k-mesh): 17 s on 4 vCPUs (Intel Xeon).", "r²SCAN relaxation (24 atoms, 30 k-points, 5 steps): 12 s on 16 vCPUs (AMD EPYC).", "r²SCAN single point with band energies (24 atoms, 30 k-points, bands at 87 k-points): 13 s on 16 vCPUs (AMD EPYC).", "r²SCAN single point with band energies (24 atoms, 30 k-points, bands at 10 k-points): 19 s on 4 vCPUs (AMD EPYC).", "r²SCAN+SOC single point with band energies (24 atoms, 3×3×3 k-mesh, bands at 13 k-points): 11 s on 16 vCPUs (AMD EPYC).", "Together these used 18 vCPU-minutes."]}}